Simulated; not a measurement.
{"formula": "Ca2Mg2Cu", "space_group": "Cmc2_1", "property": "Bader charges", "method": {"name": "r²SCAN, with Bader's analysis of the density", "program": "our DFT code", "known_error": "In our tests on over 100 crystals, our DFT code's and VASP's mean charges of an element differed by 0.01 e in the median, and by about 0.3 e at most, in perchlorates, where our DFT code's match a calculation with all the electrons."}, "notes": ["Sites are numbered by element in the order of the structure's list, and are given only where an element's atoms differ by 0.05 e or more.", "A Bader charge is not an oxidation state: in a salt it's usually smaller, and in an alloy it also counts how the atoms share the space.", "Our own script averages the atoms' charges, and gives any maximum of the density on a bond between two like atoms of a non-metal or metalloid to those atoms.", "Electrons between the atoms, as in an electride, count as an atom's unless the density has a maximum there."], "values": {"mean_charges_e": {"Ca": 1.22, "Mg": 0.17, "Cu": -2.79}, "charges_of_unlike_sites_e": {"Ca1": 1.27, "Ca2": 1.17, "Mg1": 0.26, "Mg2": 0.08}, "mean_basin_volumes_Å3": {"Ca": 17.4, "Mg": 24.8, "Cu": 45.7}}, "structure": {"cell": {"a": 4.403, "b": 10.895, "c": 10.852}, "sites": [["Ca", "4a", 0, 0.0979, 0], ["Ca", "4a", 0, 0.1914, 0.3346], ["Mg", "4a", 0, 0.1789, 0.6399], ["Mg", "4a", 0, 0.4936, 0.2428], ["Cu", "4a", 0, 0.3966, 1.003]], "relaxed_in": "r²SCAN", "starting_structure": "a calculated one from the Alexandria database"}, "ground_state": {"method": "r²SCAN", "program": "our DFT code", "energy_above_hull_meV_per_atom": 67, "magnetic_order": "none"}, "run_times": {"this_property": ["Our DFT code, r²SCAN single point with Bader charges (10 atoms, 384 k-points): 72 s on 4 vCPUs (Intel Xeon)."]}}